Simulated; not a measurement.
{"material": "amorphous LaNbO₄ on 4H-SiC", "family": "amorphous insulators on GaN and silicon carbide", "design": {"channel": "4H-SiC", "host": "La", "guest": "Nb", "share": 0.5, "nitrogen": 0}, "what": "one periodic stack of amorphous LaNbO₄ and 4H-SiC(0001), with two interfaces", "formula": "La15Nb15C120H24O72Si120", "method": "Quenched from the melt with the learned potential PET-MAD, and partly relaxed in r²SCAN with the channel's inner planes held. The barriers use this stack's line-up, HSE06 edges for the channel, and dielectric-dependent PBE0 edges for the vibrating glass. The channel is two mirrored halves, whose backs are capped with hydrogen and face each other across a gap.", "check_against_measurements": {"summary": "Barriers for holes were compared with 18 photoemission values from three groups, mostly of simple oxides on GaN. A change of insulator within one group's values was 0.63 eV off, against 1.03 eV for predicting no change, but among the metal oxides alone it was hardly better than predicting no change. Barriers for electrons failed the same check (1.6 eV off, no better than no change), and oxynitrides, the interface's own dipole and the other properties are unchecked.", "properties": {"barrier for holes": {"bar": "missed, with an error in a change of 0.63 eV, where 0.5 was allowed and predicting no change gives 1.03", "least_change_taken_as_resolved": "0.65 eV"}}, "failed": {"barrier for electrons": "an error in a change of 1.63 eV, against a bar of 0.50 and 1.60 for predicting no change"}}, "known_limit": "Against 12 measured cases on GaN and SiC, ten of this method's conduction edges were within about 0.8 eV, as often high as low. MgO's was about 3 eV too low, and that of an oxide of Al and Ti 1.5 eV too high. So a change in the barrier for electrons between insulators was no better than predicting none.", "caveats": ["By our own rule, a cell is partly crystallised if its cations' strongest Bragg peak is over half a perfect crystal's. Glassy ones have 0.15 to 0.4 of it, and some lie between.", "The hybrid's gaps of these glasses can miss those of real films by about 2 eV either way. Silica's is 9.9 eV against a measured 8.9 (Afanas'ev and Stesmans, 2000), and MgO's barriers on GaN are 2.3 eV for holes and 0.1 for electrons, against a measured 1.2 and 2.8 (Supardan and colleagues, 2019)."], "quench_ps": 13.8, "partly_crystallised": false, "strongest_bragg_peak_of_the_cations": 0.444, "barriers_ev": {"electrons": 0.185, "holes": 2.038}, "r2scan_gap_at_one_k_point_ev": 1.793, "largest_force_left_ev_angstrom": 0.11, "structure_from_learned_potential": {"lattice_angstrom": [[9.228, 5.328, 0.0], [-9.228, 5.328, 0.0], [0.0, 0.0, 45.818]], "sites_fractional": [["Si", 0.9967, 0.4973, 0.5975], ["Si", 0.1723, 0.8358, 0.5996], ["Si", 0.9999, 0.9998, 0.6009], ["Si", 0.1639, 0.3364, 0.5967], ["Si", 0.3307, 0.6638, 0.5978], ["Si", 0.3336, 0.1677, 0.5988], ["Si", 0.4958, 0.4975, 0.5993], ["Si", 0.6654, 0.8309, 0.5998], ["Si", 0.5001, 0.9992, 0.5962], ["Si", 0.6658, 0.3303, 0.5997], ["Si", 0.8319, 0.6644, 0.5998], ["Si", 0.8316, 0.1635, 0.5976], ["C", 0.1647, 0.6657, 0.5849], ["C", 0.3335, 0.0015, 0.5841], ["C", 0.1656, 0.1663, 0.5852], ["C", 0.3331, 0.5003, 0.5837], ["C", 0.499, 0.8308, 0.5846], ["C", 0.5006, 0.3326, 0.5852], ["C", 0.6653, 0.6648, 0.5855], ["C", 0.833, 0.9975, 0.5853], ["C", 0.6671, 0.1666, 0.5841], ["C", 0.8305, 0.4981, 0.5848], ["C", 0.0013, 0.8331, 0.5863], ["C", 0.9955, 0.3315, 0.5833], ["Si", 0.166, 0.6665, 0.5434], ["Si", 0.3334, 0.0003, 0.5431], ["Si", 0.1662, 0.166, 0.5437], ["Si", 0.3338, 0.5003, 0.543], ["Si", 0.5001, 0.833, 0.5433], ["Si", 0.5003, 0.3334, 0.5438], ["Si", 0.6665, 0.6663, 0.544], ["Si", 0.8336, 0.9993, 0.5438], ["Si", 0.6665, 0.1667, 0.543], ["Si", 0.8324, 0.4996, 0.5436], ["Si", 0.0001, 0.8335, 0.5443], ["Si", 0.9989, 0.3329, 0.5427], ["C", 0.1667, 0.5, 0.5295], ["C", 0.3333, 0.8333, 0.5295], ["C", 0.1667, 1.0, 0.5295], ["C", 0.3333, 0.3333, 0.5295], ["C", 0.5, 0.6667, 0.5295], ["C", 0.5, 0.1667, 0.5295], ["C", 0.6667, 0.5, 0.5295], ["C", 0.8333, 0.8333, 0.5295], ["C", 0.6667, 1.0, 0.5295], ["C", 0.8333, 0.3333, 0.5295], ["C", 0.0, 0.6667, 0.5295], ["C", 0.0, 0.1667, 0.5295], ["Si", 0.1667, 0.5, 0.4882], ["Si", 0.3333, 0.8333, 0.4882], ["Si", 0.1667, 1.0, 0.4882], ["Si", 0.3333, 0.3333, 0.4882], ["Si", 0.5, 0.6667, 0.4882], ["Si", 0.5, 0.1667, 0.4882], ["Si", 0.6667, 0.5, 0.4882], ["Si", 0.8333, 0.8333, 0.4882], ["Si", 0.6667, 1.0, 0.4882], ["Si", 0.8333, 0.3333, 0.4882], ["Si", 0.0, 0.6667, 0.4882], ["Si", 0.0, 0.1667, 0.4882], ["C", 0.1667, 0.6667, 0.4744], ["C", 0.3333, 0.0, 0.4744], ["C", 0.1667, 0.1667, 0.4744], ["C", 0.3333, 0.5, 0.4744], ["C", 0.5, 0.8333, 0.4744], ["C", 0.5, 0.3333, 0.4744], ["C", 0.6667, 0.6667, 0.4744], ["C", 0.8333, 0.0, 0.4744], ["C", 0.6667, 0.1667, 0.4744], ["C", 0.8333, 0.5, 0.4744], ["C", 0.0, 0.8333, 0.4744], ["C", 0.0, 0.3333, 0.4744], ["Si", 0.1667, 0.6667, 0.4332], ["Si", 0.3333, 0.0, 0.4332], ["Si", 0.1667, 0.1667, 0.4332], ["Si", 0.3333, 0.5, 0.4332], ["Si", 0.5, 0.8333, 0.4332], ["Si", 0.5, 0.3333, 0.4332], ["Si", 0.6667, 0.6667, 0.4332], ["Si", 0.8333, 0.0, 0.4332], ["Si", 0.6667, 0.1667, 0.4332], ["Si", 0.8333, 0.5, 0.4332], ["Si", 0.0, 0.8333, 0.4332], ["Si", 0.0, 0.3333, 0.4332], ["C", 1.0, 0.5, 0.4196], ["C", 0.1667, 0.8333, 0.4196], ["C", 0.0, 0.0, 0.4196], ["C", 0.1667, 0.3333, 0.4196], ["C", 0.3333, 0.6667, 0.4196], ["C", 0.3333, 0.1667, 0.4196], ["C", 0.5, 0.5, 0.4196], ["C", 0.6667, 0.8333, 0.4196], ["C", 0.5, 1.0, 0.4196], ["C", 0.6667, 0.3333, 0.4196], ["C", 0.8333, 0.6667, 0.4196], ["C", 0.8333, 0.1667, 0.4196], ["Si", 1.0, 0.5, 0.3783], ["Si", 0.1667, 0.8333, 0.3783], ["Si", 0.0, 0.0, 0.3783], ["Si", 0.1667, 0.3333, 0.3783], ["Si", 0.3333, 0.6667, 0.3783], ["Si", 0.3333, 0.1667, 0.3783], ["Si", 0.5, 0.5, 0.3783], ["Si", 0.6667, 0.8333, 0.3783], ["Si", 0.5, 1.0, 0.3783], ["Si", 0.6667, 0.3333, 0.3783], ["Si", 0.8333, 0.6667, 0.3783], ["Si", 0.8333, 0.1667, 0.3783], ["C", 0.1667, 0.6667, 0.3645], ["C", 0.3333, 0.0, 0.3645], ["C", 0.1667, 0.1667, 0.3645], ["C", 0.3333, 0.5, 0.3645], ["C", 0.5, 0.8333, 0.3645], ["C", 0.5, 0.3333, 0.3645], ["C", 0.6667, 0.6667, 0.3645], ["C", 0.8333, 0.0, 0.3645], ["C", 0.6667, 0.1667, 0.3645], ["C", 0.8333, 0.5, 0.3645], ["C", 0.0, 0.8333, 0.3645], ["C", 0.0, 0.3333, 0.3645], ["H", 0.1667, 0.6667, 0.3412], ["H", 0.3333, 0.0, 0.3412], ["H", 0.1667, 0.1667, 0.3412], ["H", 0.3333, 0.5, 0.3412], ["H", 0.5, 0.8333, 0.3412], ["H", 0.5, 0.3333, 0.3412], ["H", 0.6667, 0.6667, 0.3412], ["H", 0.8333, 0.0, 0.3412], ["H", 0.6667, 0.1667, 0.3412], ["H", 0.8333, 0.5, 0.3412], ["H", 0.0, 0.8333, 0.3412], ["H", 0.0, 0.3333, 0.3412], ["Si", 0.0066, 0.5021, 0.9973], ["Si", 0.1656, 0.8387, 0.9973], ["Si", 0.0034, 0.008, 0.0012], ["Si", 0.1723, 0.3371, 0.0022], ["Si", 0.3347, 0.6688, 0.9995], ["Si", 0.3348, 0.1699, 0.9991], ["Si", 0.5027, 0.5006, 0.9998], ["Si", 0.6678, 0.8347, 0.0016], ["Si", 0.5051, 0.003, 0.9991], ["Si", 0.67, 0.3404, 0.9998], ["Si", 0.8378, 0.6749, 0.0007], ["Si", 0.8325, 0.1671, 0.0001], ["C", 0.1681, 0.6713, 0.012], ["C", 0.3359, 0.0022, 0.0118], ["C", 0.1708, 0.1699, 0.0146], ["C", 0.338, 0.5051, 0.014], ["C", 0.5003, 0.8353, 0.0137], ["C", 0.5013, 0.3344, 0.0137], ["C", 0.6678, 0.6673, 0.0139], ["C", 0.8346, 0.0026, 0.0144], ["C", 0.668, 0.1711, 0.0134], ["C", 0.8396, 0.5055, 0.0124], ["C", 0.0036, 0.8401, 0.014], ["C", 0.0017, 0.3347, 0.0132], ["Si", 0.1666, 0.6676, 0.054], ["Si", 0.3337, 0.0001, 0.054], ["Si", 0.1675, 0.1669, 0.0554], ["Si", 0.3345, 0.5013, 0.0551], ["Si", 0.4994, 0.8336, 0.0549], ["Si", 0.5, 0.3331, 0.0548], ["Si", 0.6666, 0.6664, 0.0551], ["Si", 0.8337, 0.0006, 0.0553], ["Si", 0.6665, 0.1674, 0.0547], ["Si", 0.8349, 0.501, 0.0543], ["Si", 0.001, 0.8345, 0.0549], ["Si", 0.9999, 0.3338, 0.0547], ["C", 0.1667, 0.5, 0.0686], ["C", 0.3333, 0.8333, 0.0686], ["C", 0.1667, 1.0, 0.0686], ["C", 0.3333, 0.3333, 0.0686], ["C", 0.5, 0.6667, 0.0686], ["C", 0.5, 0.1667, 0.0686], ["C", 0.6667, 0.5, 0.0686], ["C", 0.8333, 0.8333, 0.0686], ["C", 0.6667, 1.0, 0.0686], ["C", 0.8333, 0.3333, 0.0686], ["C", 0.0, 0.6667, 0.0686], ["C", 0.0, 0.1667, 0.0686], ["Si", 0.1667, 0.5, 0.1099], ["Si", 0.3333, 0.8333, 0.1099], ["Si", 0.1667, 1.0, 0.1099], ["Si", 0.3333, 0.3333, 0.1099], ["Si", 0.5, 0.6667, 0.1099], ["Si", 0.5, 0.1667, 0.1099], ["Si", 0.6667, 0.5, 0.1099], ["Si", 0.8333, 0.8333, 0.1099], ["Si", 0.6667, 1.0, 0.1099], ["Si", 0.8333, 0.3333, 0.1099], ["Si", 0.0, 0.6667, 0.1099], ["Si", 0.0, 0.1667, 0.1099], ["C", 0.1667, 0.6667, 0.1237], ["C", 0.3333, 0.0, 0.1237], ["C", 0.1667, 0.1667, 0.1237], ["C", 0.3333, 0.5, 0.1237], ["C", 0.5, 0.8333, 0.1237], ["C", 0.5, 0.3333, 0.1237], ["C", 0.6667, 0.6667, 0.1237], ["C", 0.8333, 0.0, 0.1237], ["C", 0.6667, 0.1667, 0.1237], ["C", 0.8333, 0.5, 0.1237], ["C", 0.0, 0.8333, 0.1237], ["C", 0.0, 0.3333, 0.1237], ["Si", 0.1667, 0.6667, 0.1649], ["Si", 0.3333, 0.0, 0.1649], ["Si", 0.1667, 0.1667, 0.1649], ["Si", 0.3333, 0.5, 0.1649], ["Si", 0.5, 0.8333, 0.1649], ["Si", 0.5, 0.3333, 0.1649], ["Si", 0.6667, 0.6667, 0.1649], ["Si", 0.8333, 0.0, 0.1649], ["Si", 0.6667, 0.1667, 0.1649], ["Si", 0.8333, 0.5, 0.1649], ["Si", 0.0, 0.8333, 0.1649], ["Si", 0.0, 0.3333, 0.1649], ["C", 1.0, 0.5, 0.1785], ["C", 0.1667, 0.8333, 0.1785], ["C", 0.0, 0.0, 0.1785], ["C", 0.1667, 0.3333, 0.1785], ["C", 0.3333, 0.6667, 0.1785], ["C", 0.3333, 0.1667, 0.1785], ["C", 0.5, 0.5, 0.1785], ["C", 0.6667, 0.8333, 0.1785], ["C", 0.5, 1.0, 0.1785], ["C", 0.6667, 0.3333, 0.1785], ["C", 0.8333, 0.6667, 0.1785], ["C", 0.8333, 0.1667, 0.1785], ["Si", 1.0, 0.5, 0.2198], ["Si", 0.1667, 0.8333, 0.2198], ["Si", 0.0, 0.0, 0.2198], ["Si", 0.1667, 0.3333, 0.2198], ["Si", 0.3333, 0.6667, 0.2198], ["Si", 0.3333, 0.1667, 0.2198], ["Si", 0.5, 0.5, 0.2198], ["Si", 0.6667, 0.8333, 0.2198], ["Si", 0.5, 1.0, 0.2198], ["Si", 0.6667, 0.3333, 0.2198], ["Si", 0.8333, 0.6667, 0.2198], ["Si", 0.8333, 0.1667, 0.2198], ["C", 0.1667, 0.6667, 0.2336], ["C", 0.3333, 0.0, 0.2336], ["C", 0.1667, 0.1667, 0.2336], ["C", 0.3333, 0.5, 0.2336], ["C", 0.5, 0.8333, 0.2336], ["C", 0.5, 0.3333, 0.2336], ["C", 0.6667, 0.6667, 0.2336], ["C", 0.8333, 0.0, 0.2336], ["C", 0.6667, 0.1667, 0.2336], ["C", 0.8333, 0.5, 0.2336], ["C", 0.0, 0.8333, 0.2336], ["C", 0.0, 0.3333, 0.2336], ["H", 0.1667, 0.6667, 0.2569], ["H", 0.3333, 0.0, 0.2569], ["H", 0.1667, 0.1667, 0.2569], ["H", 0.3333, 0.5, 0.2569], ["H", 0.5, 0.8333, 0.2569], ["H", 0.5, 0.3333, 0.2569], ["H", 0.6667, 0.6667, 0.2569], ["H", 0.8333, 0.0, 0.2569], ["H", 0.6667, 0.1667, 0.2569], ["H", 0.8333, 0.5, 0.2569], ["H", 0.0, 0.8333, 0.2569], ["H", 0.0, 0.3333, 0.2569], ["O", 0.0218, 0.1349, 0.7525], ["Nb", 0.299, 0.6731, 0.6739], ["Nb", 0.6675, 0.9723, 0.9369], ["O", 0.8341, 0.8962, 0.7832], ["La", 0.6357, 0.5042, 0.6706], ["La", 0.9889, 0.8458, 0.8137], ["O", 0.6662, 0.841, 0.9664], ["La", 0.1009, 0.3987, 0.7317], ["O", 0.1544, 0.8529, 0.9618], ["O", 0.8328, 0.2155, 0.7375], ["O", 0.1889, 0.6511, 0.7575], ["Nb", 0.8696, 0.3306, 0.6606], ["O", 0.3294, 0.6586, 0.9635], ["O", 0.5147, 0.8737, 0.9114], ["O", 0.2941, 0.4261, 0.7661], ["O", 0.8253, 0.1638, 0.6337], ["O", 0.7972, 0.8685, 0.919], ["O", 0.7963, 0.8874, 0.8407], ["O", 0.5209, 0.2613, 0.6983], ["O", 0.3357, 0.166, 0.6347], ["Nb", 0.0855, 0.5902, 0.7916], ["O", 0.5088, 0.4887, 0.9643], ["O", 0.1072, 0.3323, 0.9172], ["O", 0.2027, 0.5654, 0.8214], ["O", 0.1371, 0.6711, 0.6873], ["O", 0.2061, 0.8158, 0.8066], ["O", 0.6636, 0.8326, 0.6351], ["O", 0.1835, 0.0756, 0.8227], ["O", 0.3371, 0.0043, 0.8695], ["La", 0.6181, 0.7186, 0.8838], ["O", 0.2378, 0.996, 0.7005], ["O", 0.4567, 0.8539, 0.6834], ["La", 0.4427, 0.0578, 0.6636], ["O", 0.3489, 0.3027, 0.9157], ["O", 0.8483, 0.7074, 0.9654], ["O", 0.8311, 0.6571, 0.6354], ["O", 0.4271, 0.3307, 0.8452], ["O", 0.7976, 0.7155, 0.6968], ["Nb", 0.403, 0.3584, 0.7468], ["O", 0.1918, 0.3401, 0.9668], ["Nb", 0.8633, 0.5973, 0.8757], ["O", 0.198, 0.8501, 0.6348], ["O", 0.7517, 0.4318, 0.7425], ["O", 0.1839, 0.6465, 0.9057], ["O", 0.8185, 0.431, 0.6875], ["O", 0.3934, 0.5723, 0.9073], ["O", 0.0132, 0.0275, 0.965], ["O", 0.9553, 0.7231, 0.9094], ["O", 0.8139, 0.153, 0.9647], ["O", 0.7301, 0.6172, 0.8536], ["La", 0.3918, 0.4896, 0.8133], ["O", 0.9692, 0.3935, 0.7831], ["O", 0.0007, 0.0033, 0.6368], ["Nb", 0.2398, 0.5454, 0.9288], ["O", 0.5229, 0.3976, 0.7807], ["O", 0.568, 0.1462, 0.7496], ["La", 0.8502, 0.3338, 0.9264], ["O", 0.7825, 0.1095, 0.9104], ["Nb", 0.5441, 0.3783, 0.9336], ["La", 0.3384, 0.9497, 0.7662], ["O", 0.6713, 0.3195, 0.6357], ["La", 0.3451, 0.9887, 0.9252], ["O", 0.6687, 0.5253, 0.9094], ["La", 0.761, 0.6829, 0.7454], ["Nb", 0.3611, 0.1368, 0.8387], ["O", 0.9113, 0.609, 0.7933], ["La", 0.7674, 0.9624, 0.6746], ["O", 0.6898, 0.0276, 0.7909], ["O", 0.3092, 0.144, 0.7548], ["La", 0.7079, 0.3253, 0.7882], ["O", 0.5827, 0.6836, 0.791], ["O", 0.1548, 0.3507, 0.6312], ["O", 0.0606, 0.8837, 0.7521], ["O", 0.4841, 0.4873, 0.6345], ["O", 0.2916, 0.5212, 0.6941], ["O", 0.7297, 0.9079, 0.7298], ["O", 0.5182, 0.0002, 0.9628], ["Nb", 0.1335, 0.0469, 0.7274], ["O", 0.0185, 0.4913, 0.9618], ["Nb", 0.678, 0.2652, 0.7181], ["Nb", 0.6672, 0.8583, 0.8118], ["O", 0.8415, 0.4188, 0.8783], ["La", 0.0183, 0.8002, 0.6701], ["Nb", 0.1753, 0.2106, 0.9349], ["Nb", 0.947, 0.8501, 0.9361], ["O", 0.6743, 0.3585, 0.964], ["O", 0.9929, 0.296, 0.6832], ["O", 0.539, 0.5081, 0.7239], ["O", 0.028, 0.7073, 0.8531], ["O", 0.5521, 0.2193, 0.9181], ["O", 0.3251, 0.6618, 0.6332], ["La", 0.2732, 0.7571, 0.8547], ["O", 0.0029, 0.0176, 0.6961], ["O", 0.2394, 0.2682, 0.7168], ["O", 0.6938, 0.1518, 0.684], ["O", 0.1182, 0.0241, 0.9173], ["La", 0.1918, 0.235, 0.665], ["O", 0.5044, 0.7607, 0.8402], ["Nb", 0.8227, 0.0505, 0.7564], ["O", 0.4745, 0.1181, 0.8098], ["O", 0.9835, 0.4813, 0.6335], ["O", 0.3298, 0.1753, 0.9628]]}, "structure_after_r2scan": {"lattice_angstrom": [[9.228, 5.328, 0.0], [-9.228, 5.328, 0.0], [0.0, 0.0, 45.818]], "sites_fractional": [["Si", 0.9952, 0.4948, 0.5978], ["Si", 0.1698, 0.8325, 0.5997], ["Si", 0.0002, 0.9984, 0.6005], ["Si", 0.164, 0.3353, 0.5968], ["Si", 0.3278, 0.6605, 0.5982], ["Si", 0.3338, 0.1701, 0.5989], ["Si", 0.4964, 0.4979, 0.5993], ["Si", 0.6671, 0.8307, 0.6001], ["Si", 0.4994, 0.9976, 0.5893], ["Si", 0.6645, 0.331, 0.5996], ["Si", 0.8305, 0.6626, 0.5997], ["Si", 0.8325, 0.1615, 0.5979], ["C", 0.1634, 0.6638, 0.585], ["C", 0.3331, 0.0009, 0.5845], ["C", 0.1656, 0.1656, 0.585], ["C", 0.333, 0.4997, 0.5838], ["C", 0.4982, 0.8293, 0.585], ["C", 0.5003, 0.3327, 0.585], ["C", 0.6651, 0.665, 0.5854], ["C", 0.833, 0.9965, 0.5852], ["C", 0.6668, 0.1655, 0.5843], ["C", 0.8301, 0.4968, 0.5848], ["C", 0.0007, 0.8315, 0.5862], ["C", 0.9951, 0.3299, 0.5835], ["Si", 0.165, 0.6654, 0.5436], ["Si", 0.3325, 0.0004, 0.5424], ["Si", 0.1664, 0.1665, 0.5438], ["Si", 0.3334, 0.4998, 0.5432], ["Si", 0.4999, 0.8316, 0.5426], ["Si", 0.5003, 0.334, 0.5438], ["Si", 0.6669, 0.6665, 0.5441], ["Si", 0.8342, 0.9992, 0.5438], ["Si", 0.6675, 0.1676, 0.5423], ["Si", 0.8322, 0.4997, 0.5437], ["Si", 0.9997, 0.8326, 0.5443], ["Si", 0.999, 0.3325, 0.543], ["C", 0.1667, 0.5, 0.5295], ["C", 0.3333, 0.8333, 0.5295], ["C", 0.1667, 1.0, 0.5295], ["C", 0.3333, 0.3333, 0.5295], ["C", 0.5, 0.6667, 0.5295], ["C", 0.5, 0.1667, 0.5295], ["C", 0.6667, 0.5, 0.5295], ["C", 0.8333, 0.8333, 0.5295], ["C", 0.6667, 1.0, 0.5295], ["C", 0.8333, 0.3333, 0.5295], ["C", 0.0, 0.6667, 0.5295], ["C", 0.0, 0.1667, 0.5295], ["Si", 0.1667, 0.5, 0.4882], ["Si", 0.3333, 0.8333, 0.4882], ["Si", 0.1667, 1.0, 0.4882], ["Si", 0.3333, 0.3333, 0.4882], ["Si", 0.5, 0.6667, 0.4882], ["Si", 0.5, 0.1667, 0.4882], ["Si", 0.6667, 0.5, 0.4882], ["Si", 0.8333, 0.8333, 0.4882], ["Si", 0.6667, 1.0, 0.4882], ["Si", 0.8333, 0.3333, 0.4882], ["Si", 0.0, 0.6667, 0.4882], ["Si", 0.0, 0.1667, 0.4882], ["C", 0.1667, 0.6667, 0.4744], ["C", 0.3333, 0.0, 0.4744], ["C", 0.1667, 0.1667, 0.4744], ["C", 0.3333, 0.5, 0.4744], ["C", 0.5, 0.8333, 0.4744], ["C", 0.5, 0.3333, 0.4744], ["C", 0.6667, 0.6667, 0.4744], ["C", 0.8333, 0.0, 0.4744], ["C", 0.6667, 0.1667, 0.4744], ["C", 0.8333, 0.5, 0.4744], ["C", 0.0, 0.8333, 0.4744], ["C", 0.0, 0.3333, 0.4744], ["Si", 0.1667, 0.6667, 0.4332], ["Si", 0.3333, 0.0, 0.4332], ["Si", 0.1667, 0.1667, 0.4332], ["Si", 0.3333, 0.5, 0.4332], ["Si", 0.5, 0.8333, 0.4332], ["Si", 0.5, 0.3333, 0.4332], ["Si", 0.6667, 0.6667, 0.4332], ["Si", 0.8333, 0.0, 0.4332], ["Si", 0.6667, 0.1667, 0.4332], ["Si", 0.8333, 0.5, 0.4332], ["Si", 0.0, 0.8333, 0.4332], ["Si", 0.0, 0.3333, 0.4332], ["C", 1.0, 0.5, 0.4196], ["C", 0.1667, 0.8333, 0.4196], ["C", 0.0, 0.0, 0.4196], ["C", 0.1667, 0.3333, 0.4196], ["C", 0.3333, 0.6667, 0.4196], ["C", 0.3333, 0.1667, 0.4196], ["C", 0.5, 0.5, 0.4196], ["C", 0.6667, 0.8333, 0.4196], ["C", 0.5, 1.0, 0.4196], ["C", 0.6667, 0.3333, 0.4196], ["C", 0.8333, 0.6667, 0.4196], ["C", 0.8333, 0.1667, 0.4196], ["Si", 1.0, 0.5, 0.3783], ["Si", 0.1667, 0.8333, 0.3783], ["Si", 0.0, 0.0, 0.3783], ["Si", 0.1667, 0.3333, 0.3783], ["Si", 0.3333, 0.6667, 0.3783], ["Si", 0.3333, 0.1667, 0.3783], ["Si", 0.5, 0.5, 0.3783], ["Si", 0.6667, 0.8333, 0.3783], ["Si", 0.5, 1.0, 0.3783], ["Si", 0.6667, 0.3333, 0.3783], ["Si", 0.8333, 0.6667, 0.3783], ["Si", 0.8333, 0.1667, 0.3783], ["C", 0.1667, 0.6667, 0.3645], ["C", 0.3333, 0.0, 0.3645], ["C", 0.1667, 0.1667, 0.3645], ["C", 0.3333, 0.5, 0.3645], ["C", 0.5, 0.8333, 0.3645], ["C", 0.5, 0.3333, 0.3645], ["C", 0.6667, 0.6667, 0.3645], ["C", 0.8333, 0.0, 0.3645], ["C", 0.6667, 0.1667, 0.3645], ["C", 0.8333, 0.5, 0.3645], ["C", 0.0, 0.8333, 0.3645], ["C", 0.0, 0.3333, 0.3645], ["H", 0.1667, 0.6667, 0.3412], ["H", 0.3333, 0.0, 0.3412], ["H", 0.1667, 0.1667, 0.3412], ["H", 0.3333, 0.5, 0.3412], ["H", 0.5, 0.8333, 0.3412], ["H", 0.5, 0.3333, 0.3412], ["H", 0.6667, 0.6667, 0.3412], ["H", 0.8333, 0.0, 0.3412], ["H", 0.6667, 0.1667, 0.3412], ["H", 0.8333, 0.5, 0.3412], ["H", 0.0, 0.8333, 0.3412], ["H", 0.0, 0.3333, 0.3412], ["Si", 0.0046, 0.4993, 0.9976], ["Si", 0.1635, 0.8359, 0.9975], ["Si", 0.0014, 0.0057, 0.0012], ["Si", 0.1708, 0.3358, 0.0018], ["Si", 0.3331, 0.6668, 0.9995], ["Si", 0.3334, 0.1681, 0.9992], ["Si", 0.5012, 0.4989, 0.9999], ["Si", 0.6664, 0.8326, 0.0017], ["Si", 0.503, 0.001, 0.9994], ["Si", 0.6682, 0.3381, 0.9999], ["Si", 0.8359, 0.6726, 0.0008], ["Si", 0.8306, 0.1645, 0.0003], ["C", 0.1667, 0.6692, 0.012], ["C", 0.3342, 0.0005, 0.0118], ["C", 0.1693, 0.1686, 0.0143], ["C", 0.3365, 0.5033, 0.0139], ["C", 0.4991, 0.8336, 0.0137], ["C", 0.4999, 0.3328, 0.0137], ["C", 0.6664, 0.6657, 0.014], ["C", 0.8333, 0.0006, 0.0145], ["C", 0.6665, 0.1695, 0.0134], ["C", 0.838, 0.5037, 0.0123], ["C", 0.002, 0.8381, 0.0139], ["C", 0.0003, 0.3323, 0.0132], ["Si", 0.1663, 0.6672, 0.054], ["Si", 0.3334, 0.9998, 0.0541], ["Si", 0.1673, 0.1668, 0.0553], ["Si", 0.3343, 0.5009, 0.055], ["Si", 0.4991, 0.8331, 0.0549], ["Si", 0.4997, 0.3327, 0.0548], ["Si", 0.6663, 0.6661, 0.0551], ["Si", 0.8335, 0.0001, 0.0553], ["Si", 0.6662, 0.1671, 0.0547], ["Si", 0.8347, 0.5007, 0.0543], ["Si", 0.0007, 0.8341, 0.0549], ["Si", 0.9997, 0.3331, 0.0547], ["C", 0.1667, 0.5, 0.0686], ["C", 0.3333, 0.8333, 0.0686], ["C", 0.1667, 1.0, 0.0686], ["C", 0.3333, 0.3333, 0.0686], ["C", 0.5, 0.6667, 0.0686], ["C", 0.5, 0.1667, 0.0686], ["C", 0.6667, 0.5, 0.0686], ["C", 0.8333, 0.8333, 0.0686], ["C", 0.6667, 1.0, 0.0686], ["C", 0.8333, 0.3333, 0.0686], ["C", 0.0, 0.6667, 0.0686], ["C", 0.0, 0.1667, 0.0686], ["Si", 0.1667, 0.5, 0.1099], ["Si", 0.3333, 0.8333, 0.1099], ["Si", 0.1667, 1.0, 0.1099], ["Si", 0.3333, 0.3333, 0.1099], ["Si", 0.5, 0.6667, 0.1099], ["Si", 0.5, 0.1667, 0.1099], ["Si", 0.6667, 0.5, 0.1099], ["Si", 0.8333, 0.8333, 0.1099], ["Si", 0.6667, 1.0, 0.1099], ["Si", 0.8333, 0.3333, 0.1099], ["Si", 0.0, 0.6667, 0.1099], ["Si", 0.0, 0.1667, 0.1099], ["C", 0.1667, 0.6667, 0.1237], ["C", 0.3333, 0.0, 0.1237], ["C", 0.1667, 0.1667, 0.1237], ["C", 0.3333, 0.5, 0.1237], ["C", 0.5, 0.8333, 0.1237], ["C", 0.5, 0.3333, 0.1237], ["C", 0.6667, 0.6667, 0.1237], ["C", 0.8333, 0.0, 0.1237], ["C", 0.6667, 0.1667, 0.1237], ["C", 0.8333, 0.5, 0.1237], ["C", 0.0, 0.8333, 0.1237], ["C", 0.0, 0.3333, 0.1237], ["Si", 0.1667, 0.6667, 0.1649], ["Si", 0.3333, 0.0, 0.1649], ["Si", 0.1667, 0.1667, 0.1649], ["Si", 0.3333, 0.5, 0.1649], ["Si", 0.5, 0.8333, 0.1649], ["Si", 0.5, 0.3333, 0.1649], ["Si", 0.6667, 0.6667, 0.1649], ["Si", 0.8333, 0.0, 0.1649], ["Si", 0.6667, 0.1667, 0.1649], ["Si", 0.8333, 0.5, 0.1649], ["Si", 0.0, 0.8333, 0.1649], ["Si", 0.0, 0.3333, 0.1649], ["C", 1.0, 0.5, 0.1785], ["C", 0.1667, 0.8333, 0.1785], ["C", 0.0, 0.0, 0.1785], ["C", 0.1667, 0.3333, 0.1785], ["C", 0.3333, 0.6667, 0.1785], ["C", 0.3333, 0.1667, 0.1785], ["C", 0.5, 0.5, 0.1785], ["C", 0.6667, 0.8333, 0.1785], ["C", 0.5, 1.0, 0.1785], ["C", 0.6667, 0.3333, 0.1785], ["C", 0.8333, 0.6667, 0.1785], ["C", 0.8333, 0.1667, 0.1785], ["Si", 1.0, 0.5, 0.2198], ["Si", 0.1667, 0.8333, 0.2198], ["Si", 0.0, 0.0, 0.2198], ["Si", 0.1667, 0.3333, 0.2198], ["Si", 0.3333, 0.6667, 0.2198], ["Si", 0.3333, 0.1667, 0.2198], ["Si", 0.5, 0.5, 0.2198], ["Si", 0.6667, 0.8333, 0.2198], ["Si", 0.5, 1.0, 0.2198], ["Si", 0.6667, 0.3333, 0.2198], ["Si", 0.8333, 0.6667, 0.2198], ["Si", 0.8333, 0.1667, 0.2198], ["C", 0.1667, 0.6667, 0.2336], ["C", 0.3333, 0.0, 0.2336], ["C", 0.1667, 0.1667, 0.2336], ["C", 0.3333, 0.5, 0.2336], ["C", 0.5, 0.8333, 0.2336], ["C", 0.5, 0.3333, 0.2336], ["C", 0.6667, 0.6667, 0.2336], ["C", 0.8333, 0.0, 0.2336], ["C", 0.6667, 0.1667, 0.2336], ["C", 0.8333, 0.5, 0.2336], ["C", 0.0, 0.8333, 0.2336], ["C", 0.0, 0.3333, 0.2336], ["H", 0.1667, 0.6667, 0.2569], ["H", 0.3333, 0.0, 0.2569], ["H", 0.1667, 0.1667, 0.2569], ["H", 0.3333, 0.5, 0.2569], ["H", 0.5, 0.8333, 0.2569], ["H", 0.5, 0.3333, 0.2569], ["H", 0.6667, 0.6667, 0.2569], ["H", 0.8333, 0.0, 0.2569], ["H", 0.6667, 0.1667, 0.2569], ["H", 0.8333, 0.5, 0.2569], ["H", 0.0, 0.8333, 0.2569], ["H", 0.0, 0.3333, 0.2569], ["O", 0.0115, 0.1216, 0.7539], ["Nb", 0.2902, 0.6707, 0.674], ["Nb", 0.6585, 0.9651, 0.9376], ["O", 0.825, 0.8828, 0.7851], ["La", 0.6303, 0.4963, 0.6712], ["La", 0.9638, 0.8181, 0.8185], ["O", 0.666, 0.8361, 0.9664], ["La", 0.0878, 0.3873, 0.7331], ["O", 0.1514, 0.8482, 0.9618], ["O", 0.8204, 0.1972, 0.7369], ["O", 0.1692, 0.6314, 0.7588], ["Nb", 0.8611, 0.3254, 0.6607], ["O", 0.3272, 0.6564, 0.9634], ["O", 0.5057, 0.863, 0.912], ["O", 0.284, 0.4174, 0.7667], ["O", 0.8192, 0.1579, 0.6337], ["O", 0.7914, 0.8637, 0.9187], ["O", 0.7801, 0.8751, 0.8427], ["O", 0.5122, 0.2529, 0.6993], ["O", 0.3356, 0.1672, 0.6346], ["Nb", 0.0702, 0.5738, 0.7933], ["O", 0.5055, 0.4851, 0.9643], ["O", 0.095, 0.318, 0.9174], ["O", 0.1869, 0.544, 0.8226], ["O", 0.1332, 0.6794, 0.6867], ["O", 0.1878, 0.7921, 0.8083], ["O", 0.6614, 0.8339, 0.6352], ["O", 0.1691, 0.0474, 0.8211], ["O", 0.3197, 0.9813, 0.8702], ["La", 0.6085, 0.7112, 0.8846], ["O", 0.2239, 0.0072, 0.6964], ["O", 0.4519, 0.8507, 0.6831], ["La", 0.4243, 0.0523, 0.666], ["O", 0.3412, 0.2995, 0.9159], ["O", 0.844, 0.7024, 0.9653], ["O", 0.827, 0.6532, 0.6352], ["O", 0.4043, 0.3067, 0.8455], ["O", 0.7893, 0.7049, 0.6971], ["Nb", 0.3928, 0.3503, 0.747], ["O", 0.1902, 0.3412, 0.9662], ["Nb", 0.8439, 0.5769, 0.8775], ["O", 0.1989, 0.8505, 0.6347], ["O", 0.7408, 0.4163, 0.7434], ["O", 0.1624, 0.6263, 0.9075], ["O", 0.8102, 0.4212, 0.6884], ["O", 0.377, 0.5638, 0.9063], ["O", 0.01, 0.023, 0.9649], ["O", 0.9463, 0.7161, 0.9093], ["O", 0.8104, 0.1473, 0.9648], ["O", 0.7227, 0.6069, 0.8534], ["La", 0.3797, 0.4761, 0.8143], ["O", 0.9501, 0.3759, 0.7845], ["O", 0.0029, 0.0004, 0.6363], ["Nb", 0.2288, 0.5332, 0.9304], ["O", 0.5098, 0.3828, 0.7809], ["O", 0.5537, 0.1276, 0.7497], ["La", 0.8427, 0.3249, 0.9276], ["O", 0.7689, 0.1005, 0.9104], ["Nb", 0.5335, 0.3678, 0.9343], ["La", 0.3165, 0.9373, 0.7691], ["O", 0.6677, 0.3159, 0.6353], ["La", 0.3365, 0.9783, 0.9258], ["O", 0.6603, 0.5145, 0.9096], ["La", 0.7533, 0.6713, 0.7463], ["Nb", 0.3427, 0.1142, 0.8395], ["O", 0.8954, 0.5944, 0.794], ["La", 0.7482, 0.9557, 0.6768], ["O", 0.6761, 0.012, 0.7917], ["O", 0.2982, 0.1335, 0.7534], ["La", 0.6927, 0.3111, 0.7896], ["O", 0.5732, 0.6697, 0.7914], ["O", 0.1557, 0.3481, 0.6314], ["O", 0.0537, 0.8725, 0.7495], ["O", 0.4875, 0.4884, 0.6344], ["O", 0.2802, 0.5225, 0.6954], ["O", 0.7166, 0.8923, 0.7316], ["O", 0.5134, 0.9961, 0.9629], ["Nb", 0.119, 0.0422, 0.7277], ["O", 0.0155, 0.4852, 0.9621], ["Nb", 0.6672, 0.2505, 0.7193], ["Nb", 0.6542, 0.8434, 0.8126], ["O", 0.8197, 0.3978, 0.8793], ["La", 0.0076, 0.8009, 0.6697], ["Nb", 0.1664, 0.2018, 0.935], ["Nb", 0.9396, 0.8436, 0.9359], ["O", 0.6698, 0.3514, 0.964], ["O", 0.9854, 0.2919, 0.6831], ["O", 0.5298, 0.4991, 0.7241], ["O", 0.011, 0.6769, 0.8546], ["O", 0.5412, 0.2099, 0.9186], ["O", 0.3241, 0.66, 0.6334], ["La", 0.2559, 0.7298, 0.8574], ["O", 0.9839, 0.0126, 0.6969], ["O", 0.2264, 0.2648, 0.7173], ["O", 0.6817, 0.1436, 0.6833], ["O", 0.1114, 0.017, 0.9168], ["La", 0.1782, 0.2235, 0.6653], ["O", 0.4882, 0.7389, 0.8405], ["Nb", 0.8103, 0.0357, 0.758], ["O", 0.4611, 0.1021, 0.8108], ["O", 0.98, 0.4766, 0.6338], ["O", 0.3279, 0.1729, 0.9627]]}, "definitions": "The barrier for holes is the channel's valence edge less the insulator's, and that for electrons is the insulator's conduction edge less the channel's. By our own rule, the glass's valence edge passes over one filled level for every 20 anions, which in oxides usually puts it 0.2 to 0.7 eV under the highest, and with nitrogen can put it further. Its conduction edge passes over up to as many empty levels that are spread over fewer than ten atoms.", "run_times": ["r²SCAN and HSE06 on the channel's crystal (8 atoms): 8 s on 16 vCPUs (Intel Xeon).", "melt, quench and vibrations of the glass with PET-MAD, 6 runs (96 atoms): 1,830 to 2,358 s each on 4 vCPUs (AMD EPYC).", "r²SCAN relaxation of the glass in the DFT code, 6 runs (96 atoms): 200 to 916 s each on 16 vCPUs (AMD EPYC).", "levels of the glass in the DFT code, once with HSE06 and twice with dielectric-dependent PBE0, 6 runs (96 atoms): 263 to 400 s each on 16 vCPUs (AMD EPYC, Intel Xeon).", "melt and quench of the insulator on the channel with PET-MAD, 10 runs (270 atoms): 565 to 1,582 s each on 16 vCPUs (AMD EPYC, Intel Xeon).", "r²SCAN relaxation of the stack in the DFT code, 10 runs (366 atoms): 284 to 599 s each on 16 vCPUs (AMD EPYC, Intel Xeon)."]}